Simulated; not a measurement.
{"formula": "Sr4Ti3O10", "space_group": "I4/mmm", "property": "Seebeck coefficient against doping and temperature", "of": {"carriers": "holes"}, "method": {"name": "Boltzmann equation at a constant relaxation time, on r²SCAN's bands with spin–orbit coupling", "program": "The DFT code and BoltzTraP2 26.3.1", "known_error": "In our only tests with gaps over 1 eV in r²SCAN, on three oxides and TiCoSb, whose gaps reach 2.2 eV, it fell short of all 14 measured coefficients, typically by a third. Our checks add no k-points between the lines that a note describes, so a value can occasionally be off by several times what they show, above all where many bands cross near an edge, as in a supercell."}, "notes": ["Each mass is that of one parabolic band with as many holes and the same conductivity or Seebeck coefficient.", "The values without an axis are for grains of all orientations side by side.", "While one sign of carrier conducts, the coefficient depends on how the relaxation time changes with energy, and not on its length. The second set of values has scattering in proportion to the density of states, which in doped crystals missed measurements by more, nearly always falling short, and sometimes had the wrong sign.", "Doping only moves the Fermi level in the static crystal's bands, which is crude at 10²¹ per cm³. Phonon drag and polarons are left out, and whether the crystal can be so doped or so heated isn't calculated.", "The remaining notes are on the crystal's structure and ground state.", "The gap in r²SCAN is typically 20 to 30% too narrow, by our tests."], "caution": "Some of these results are doubtful; see the notes after them.", "structure": {"cell": {"a": 3.905, "c": 28.146}, "sites": [["Sr", "4e", 0, 0, 0.2976], ["Sr", "4e", 0, 0, 0.4315], ["Ti", "2a", 0, 0, 0], ["Ti", "4e", 0, 0, 0.1401], ["O", "4c", 0, 0.5, 0], ["O", "4e", 0, 0, 0.0694], ["O", "4e", 0, 0, 0.2093], ["O", "8g", 0, 0.5, 0.1389]], "relaxed_in": "r²SCAN", "starting_structure": "a calculated one from the Materials Project"}, "values": {"net_doping_per_cm3": [1e+18, 1e+19, 1e+20, 1e+21], "seebeck_coefficient_microvolt_per_K": {"300 K": [688, 490, 302, 152], "600 K": [796, 598, 401, 210], "900 K": [838, 639, 441, 245]}, "seebeck_coefficient_with_scattering_by_density_of_states_microvolt_per_K": {"300 K": [582, 384, 196, 99], "600 K": [743, 546, 352, 191], "900 K": [808, 610, 413, 226]}, "seebeck_coefficient_by_axis_microvolt_per_K": {"a": {"300 K": [688, 491, 304, 157], "600 K": [801, 603, 406, 215], "900 K": [840, 642, 444, 247]}, "c": {"300 K": [null, null, null, null], "600 K": [null, null, null, null], "900 K": [null, null, null, 219]}}, "conductivity_over_relaxation_time_1e18_per_ohm_m_s": {"300 K": [0.01, 0.1, 0.99, 8.1], "600 K": [0.0082, 0.082, 0.81, 7.8], "900 K": [0.0078, 0.078, 0.78, 7.6]}, "conductivity_over_relaxation_time_by_axis_1e18_per_ohm_m_s": {"a": {"300 K": [0.014, 0.14, 1.3, 11], "600 K": [0.011, 0.11, 1.1, 11], "900 K": [0.011, 0.11, 1.1, 11]}, "c": {"300 K": [null, null, null, null], "600 K": [null, null, null, null], "900 K": [null, null, null, 1.4]}}, "fermi_level_below_the_valence_band_top_eV": {"300 K": [-0.14, -0.08, -0.02, 0.06], "600 K": [-0.35, -0.23, -0.11, 0.03], "900 K": [-0.57, -0.39, -0.21, -0.02]}, "conductivity_mass_in_electron_masses": {"300 K": [2.7, 2.7, 2.9, 3.5], "600 K": [3.4, 3.4, 3.5, 3.6], "900 K": [3.6, 3.6, 3.6, 3.7]}, "seebeck_mass_in_electron_masses": {"300 K": [4.5, 4.5, 4.8, 6.2], "600 K": [5.2, 5.2, 5.2, 5.2], "900 K": [4.8, 4.8, 4.8, 4.7]}, "highest_power_factor_over_relaxation_time_1e10_W_per_m_K2_s": {"300 K": 19, "600 K": 34, "900 K": 46}, "doping_at_that_power_factor_per_cm3": {"300 K": 1e+21, "600 K": 1e+21, "900 K": 1e+21}, "seebeck_coefficient_at_that_power_factor_microvolt_per_K": {"300 K": 152, "600 K": 210, "900 K": 245}, "gap_of_these_bands_eV": 2.26}, "ground_state": {"method": "r²SCAN", "program": "dft", "energy_above_hull_meV_per_atom": 0, "magnetic_order": "none"}, "notes_on_the_results": {"notes": ["The bands have a gap of 2.26 eV, against a gap of 2.26 eV without spin–orbit coupling.", "The sums count the calculated bands' states within 1.2 eV of the band edges, with BoltzTraP2's limit on the Fermi function's argument (fd._FD_XMAX) set to 60. For the second set, our script finds the mean squared velocity at each energy in bins of 0.005 meV, on up to eight randomly shifted k-meshes.", "BoltzTraP2 interpolated the bands from 392 k-points that symmetry leaves distinct, and misses further points near the edges by about 1 meV. The crystal's lattice planes lie up to 14.1 Å apart, so each k-point near a band edge was put on a line of 16 across the zone, at right angles to those planes. As a check, the sums were repeated with lines of half as many, and with a Fourier series that is smoother from one line to the next, each time with other random shifts. That changes the given tables of Seebeck coefficients and conductivities by 5% or less, with a coefficient's size taken as at least 86 μV/K and at most 500. Any that it changes by over 5%, or doesn't give, is null, as is an axis's coefficient wherever its conductivity is. So is any mass or power factor that rests on one, or itself changes by over 10%, or whose best doping isn't settled.", "The highest power factor is sought among the dopings of 10¹⁷ to 10²¹ per cm³ that give the coefficient the carriers' own sign, and leave the Fermi level within 0.5 eV of the gap. At 300, 600 and 900 K it is still rising at one of those limits."]}, "run_times": {"this_property": ["r²SCAN+SOC single point with band energies, 5 runs (17 atoms, 49 k-points): from 28 s (bands at 30 k-points) to 7.2 min (bands at 141 k-points) on 16 vCPUs, summing to 15 min.", "BoltzTraP2, band interpolation and Boltzmann transport, 3 runs (17 atoms, 17 bands): from 22 s (216 irreducible k-points) to 37 s (392 irreducible k-points) on 4 vCPUs (AMD EPYC), summing to 84 s.", "Together these used 4.1 vCPU-hours."]}}